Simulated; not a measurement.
{"formula": "TiV2S6", "space_group": "C2/m", "property": "relaxed structure and formation energy", "method": {"name": "r²SCAN+rVV10", "program": "dft", "known_error": "On layered crystals in our tests, it missed measured formation enthalpies by 0.08 eV per atom and volumes by 1.9% on average. Its competing phases and elements may have used any of our builds. Put on one zero, their energies agreed within 0.13 meV per atom in nine of ten, but about one magnetic run in fifty ended in another state."}, "notes": ["A learned potential took the relaxation's first steps, and DFT finished it. No distortion of lower symmetry was looked for, except any that an order of spins or orbitals brings, so the crystal may be unstable against one.", "The hull is built from a list of measured and predicted phases of these elements, in the same method. Most of those were relaxed by a learned potential and then loosely by DFT, which in a few left the potential's cell as it was.", "In our tests the cohesive energies of 22 transition metals missed by 0.4 eV per atom on average, and a compound carries its elements' errors in proportion.", "The states at the Fermi level are averaged over about 0.1 eV.", "A label such as S1 counts that element's sites, in the structure's order.", "The formation energy is relative to ω-Ti (lower in r²SCAN+rVV10 than its usual form), bcc V and orthorhombic S₈.", "Our list of phases has no other structure of this formula, so none was compared.", "Without a U, r²SCAN+rVV10 can turn an insulating sulfide or selenide with moments into a metal, as r²SCAN did GaV₄S₈ in our tests, though most such metals had no gap in HSE06 either.", "r²SCAN+rVV10 can give a metal moments that are too large, or that the real one lacks, and can choose the wrong order."], "caution": "Some of these results are doubtful; see the notes after them.", "values": {"formation_energy_eV_per_atom": -1.179, "energy_above_hull_meV_per_atom": 38, "cohesive_energy_eV_per_atom": 4.87, "band_gap_eV": 0.0, "states_at_fermi_level_per_eV_per_atom": 0.24, "unenhanced_sommerfeld_coefficient_mJ_per_K2_per_mol_of_atoms": 0.57, "density_g_per_cm3": 3.38, "volume_Å3_per_atom": 18.65, "magnetic_order": "ferromagnetic", "kind_of_order_is_decided_in_this_method": false, "net_moment_μB_per_formula_unit": 2.07, "dimensions_of_bonding": 2, "is_polar": false, "nearest_neighbours_Å": {"V–S": 2.32, "Ti–S": 2.39}, "neighbours": {"Ti": "6 S (4 at 2.39 and 2 at 2.42 Å) [TiS₆ octahedron, angles 87 to 93°]", "V": "6 S (1 at 2.32, 4 at 2.37 and 1 at 2.43 Å) and 2 V at 3.14 Å [VS₆ octahedron, angles 85 to 96°]", "S1": "2 V at 2.37 Å and 1 Ti at 2.42 Å", "S2": "3 V (1 at 2.32 and 2 at 2.37 Å)", "S3": "2 Ti at 2.39 Å and 1 V at 2.43 Å"}, "shortest_distances_of_other_pairs_Å": {"Ti–Ti": 3.28, "Ti–V": 3.37}, "lowest_mixture_of_other_formulas": [{"formula": "V5S8", "space_group": "C2/m", "share_of_atoms": 0.578, "formation_energy_eV_per_atom": -1.218, "structure_is_from": "the Materials Project"}, {"formula": "TiS3", "space_group": "P2_1/m", "share_of_atoms": 0.356, "formation_energy_eV_per_atom": -1.161, "structure_is_from": "the Materials Project"}, {"formula": "TiS2", "space_group": "P-3m1", "share_of_atoms": 0.067, "formation_energy_eV_per_atom": -1.515, "structure_is_from": "the Materials Project"}], "energy_above_that_mixture_meV_per_atom": 38}, "structure": {"cell": {"a": 15.317, "b": 3.283, "c": 7.055, "beta": 108.88}, "sites": [["Ti", "2a", 0, 0, 0], ["V", "4i", 0.327, 0, 0.6584], ["S", "4i", 0.1665, 0, 0.0954], ["S", "4i", 0.168, 0, 0.5798], ["S", "4i", 0.4944, 0, 0.7501]], "relaxed_in": "r²SCAN+rVV10", "before_relaxation": {"source": "a calculated one from the Alexandria database", "space_group": "C2/m", "cell": {"a": 16.089, "b": 3.263, "c": 7.504, "beta": 113.88}, "sites": [["Ti", "2a", 0, 0, 0], ["V", "4i", 0.328, 0, 0.6582], ["S", "4i", 0.1636, 0, 0.1049], ["S", "4i", 0.1719, 0, 0.5705], ["S", "4i", 0.491, 0, 0.7583]]}}, "notes_on_the_results": {"notes": ["Through its 6 S, Ti shares edges with 2 Ti and 4 V. Through its 6 S, V shares edges with 2 Ti and 4 V.", "The strongest bonds, judged by their lengths, form layers, and the shortest contact between those is S–S at 3.59 Å.", "The magnetic order is undecided, since the lowest states are too close to rank with confidence.", "It has no gap, as the valence and conduction bands overlap, by at least 0.33 eV."]}, "run_times": {"relaxation_and_ground_state": ["The learned potential PET-OMat, first guess at the structure, which DFT may not use (9 atoms): 10 s on 4 vCPUs (AMD EPYC).", "r²SCAN+rVV10 single point (9 atoms, 60 k-points, spin-polarised): 12 s on 4 vCPUs (AMD EPYC).", "r²SCAN+rVV10 single point, 21 runs (light settings): from 7 s (9 atoms, 288 k-points) to 74 s (36 atoms, 72 k-points, spin-polarised) on 16 vCPUs (AMD EPYC), summing to 6.0 min.", "r²SCAN+rVV10 relaxation, 7 runs (spin-polarised): from 20 s (9 atoms, 240 k-points, 6 steps) to 3.1 min (36 atoms, 72 k-points, 10 steps) on 16 vCPUs (AMD EPYC), summing to 8.1 min.", "r²SCAN+rVV10 single point with band energies, 2 runs (9 atoms, 768 k-points, spin-polarised): 21 s (bands at 13 k-points) and 25 s (bands at 348 k-points) on 16 vCPUs (AMD EPYC).", "Together these used 4.0 vCPU-hours."]}}